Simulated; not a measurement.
{"formula": "LaRh", "space_group": "Cmcm", "property": "relaxed structure and ground state", "method": {"name": "PBE0", "program": "dft", "in_general": "The crystal is relaxed with density functional theory in a plane-wave PAW code, using PBE0, a hybrid functional with a quarter of exact exchange, with spin. DFT starts from a learned potential's guess (PET-MAD or PET-OMat) where that lies near the starting structure, and from the starting structure too where the guess goes far. A few collinear magnetic orders are tried wherever a moment survives, and the relaxation keeps the starting symmetry unless such an order lowers it. All this is at 0 K, for perfectly ordered crystals, without zero-point energy, spin–orbit coupling, a Hubbard U or long-range dispersion forces. Here r²SCAN relaxes each crystal first and searches its magnetic orders. PBE0 then relaxes it again on a coarser k-mesh, and its energy is corrected to the usual mesh by the change that r²SCAN shows between the two. In HSE06, where we tested it, that leaves an error of about 2 meV per atom in an insulator, and up to 20 in a metal. Where both functionals give a crystal no moments and a gap of over 0.15 eV, and r²SCAN shows that the coarser mesh displaces its structure, that is corrected in the same way."}, "notes": ["PBE0 began from r²SCAN's result, and ran on a coarser k-mesh. Its energy is corrected to the usual mesh by the change that r²SCAN shows between the two, which in a metal leaves it uncertain by 5 to 20 meV per atom."], "structure": {"cell": {"a": 3.974, "b": 11.32, "c": 4.196}, "sites": [["La", "4c", 0, 0.1389, 0.25], ["Rh", "4c", 0, 0.4104, 0.25]], "relaxed_in": "PBE0", "starting_structure": "a calculated one from the Materials Project", "before_relaxation": {"space_group": "Cmcm", "cell": {"a": 3.965, "b": 11.485, "c": 4.148}, "sites": [["La", "4c", 0, 0.1386, 0.25], ["Rh", "4c", 0, 0.4116, 0.25]]}}, "values": {"volume_Å3_per_atom": 23.59, "density_g_per_cm3": 8.51, "formation_energy_eV_per_atom": -0.914, "band_gap_eV": 0.0, "magnetic_order": "none"}, "notes_on_the_results": {"notes": ["Relaxed LaRh: space group Cmcm, 4 atoms in the primitive cell, 23.59 Å³ per atom, 8.51 g/cm³", "Neighbours: La has 7 Rh (4 at 2.94, 1 at 3.07 and 2 at 3.26 Å) and 8 La (2 at 3.78, 4 at 3.83 and 2 at 3.97 Å). Rh has 2 Rh at 2.92 Å and 7 La (4 at 2.94, 1 at 3.07 and 2 at 3.26 Å).", "Formation energy: −0.914 eV per atom, from double hcp La (space group P6_3/mmc) and fcc Rh (space group Fm-3m).", "Magnetism: no moments. No lower state with moments came from a search in r²SCAN, or from a start with high spins in PBE0.", "r²SCAN had relaxed the crystal to 23.62 Å³ per atom.", "Band gap (PBE0): none, so it is a metal."]}, "run_times": {"this_calculation": ["r²SCAN single point, 6 runs (4 atoms): from 4 s (288 k-points) to 14 s (2,304 k-points) on 4 vCPUs (AMD EPYC), summing to 50 s.", "r²SCAN relaxation (4 atoms, 400 k-points, 7 steps): 17 s on 4 vCPUs (AMD EPYC).", "r²SCAN relaxation (4 atoms, 2,304 k-points, 6 steps): 17 s on 16 vCPUs (AMD EPYC).", "PBE0 single point, 3 runs (4 atoms, 288 k-points): from 1.9 min to 3.3 min (spin-polarised) on 16 vCPUs, summing to 8.4 min.", "PBE0 relaxation (4 atoms, 288 k-points, 8 steps): 4.3 min on 16 vCPUs (AMD EPYC).", "Together these used 3.5 vCPU-hours."]}}